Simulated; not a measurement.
{"material": "amorphous Ti₈₃Pb₁₇ oxide", "family": "optical oxide films and glasses", "design": {"base": "Ti", "second": "Pb", "second_percent": 17, "third": null, "third_percent": 0, "fourth": null, "fourth_percent": 0}, "nominal_atomic_percent": {"O": 64.66, "Pb": 6.01, "Ti": 29.33}, "method": "One cell of this glass, which learned potentials quenched from the melt and DFT then relaxed. One cell's values scatter about the glass's. Springs kept the hot anions from pairing. So fast a quench leaves more disorder than a real glass has, and the composition may really crystallise or unmix. VASP then calculated the cells in r²SCAN+rVV10 at one k-point, without spin. A cell counts as relaxed if no force is over 0.15 eV/Å. A learned potential proposes how the ions follow a strain or a field, and directions in which it slides are pinned. That can leave one cell's modulus a fifth too high. The moduli are Voigt's averages, an upper bound. Neighbours are counted within 1.32 times the cation's usual distance to its three nearest anions, and their means are over the cations. The mean bond length averages each kind of bond's median. The formation energy is from the elements' crystals and molecules, whose runs had their own cutoff and k-meshes, with no correction. The electrons' responses are plain r²SCAN's. The spectrum is of independent electrons on a finer mesh, with the empty bands raised by HSE06's shift. Tauc's line is fitted where α is 30,000 to 200,000 per cm, and no gap is given where it ends well below the cells' lowest transitions. The index is at 633 nm, from ε∞ in a finite field, with that spectrum's dispersion.", "check_against_measurements": {"summary": "Against measurements on dense films and bulk glasses of oxides and oxynitrides, this method's mean error, and its root-mean-square error in a change, were: density 1% low and 5% (45 cases); Young's modulus 18% low and 21% (29 cases); index 1% high and 3% (34 cases); dielectric constant κ 3% low and 37% (76 cases); Tauc gap 13% low and 23% (31 cases, and 1 with no value). Over amorphous materials of all sorts, they were 1% high and 2% for 50 bond lengths, and 1% high and 13% for 53 coordination numbers. No formation energy or thermal conductivity was compared.", "properties": {"density": {"bar": "met", "least_change_taken_as_resolved": "12%"}, "Young's modulus": {"bar": "missed, with an error in a change of 21% (23% among films), against a bar of 11% and 64% for predicting no change", "least_change_taken_as_resolved": "26%"}, "refractive index": {"bar": "missed, with an error in a change of 4.1% among films, against a bar of 3.5% and 19% for predicting no change", "least_change_taken_as_resolved": "7%"}, "dielectric constant κ": {"bar": "missed, with an error in a change of 37% (45% among films), against a bar of 15% and 90% for predicting no change", "least_change_taken_as_resolved": "57%"}, "Tauc gap": {"bar": "missed, with an error in a change of 23%, against a bar of 9% and 39% for predicting no change", "least_change_taken_as_resolved": "26%"}, "mean bond length": {"bar": "missed, with an error in a change of 2.7% among films, against a bar of 2% and 22% for predicting no change", "least_change_taken_as_resolved": "4%"}, "mean coordination number": {"bar": "missed, with an error in a change of 13% (15% among films), against a bar of 10% and 69% for predicting no change", "least_change_taken_as_resolved": "17%"}}}, "atoms_in_the_cell": {"O": 64, "Pb": 6, "Ti": 29}, "density_g_per_cm3": 4.773, "youngs_modulus_gpa": 88.24, "mean_coordination": 5.629, "mean_bond_length_angstrom": 2.066, "formation_energy_ev_per_atom": -3.083, "bulk_modulus_gpa": 74.268, "shear_modulus_gpa": 33.887, "failures": [], "structure_from_the_learned_potential": {"cubic_cell_side_angstrom": 10.805, "positions_angstrom": {"O": [[8.262, 5.427, 1.483], [7.174, 7.546, 10.536], [6.545, 1.556, 6.172], [5.04, 10.784, 7.889], [6.312, 0.632, 10.144], [3.636, 2.336, 6.037], [1.707, 10.316, 2.893], [6.54, 8.183, 3.949], [1.453, 5.062, 8.722], [6.929, 9.458, 1.631], [2.688, 10.19, 10.739], [8.567, 10.231, 10.765], [1.277, 2.78, 4.613], [4.166, 9.376, 4.506], [7.341, 9.305, 8.713], [10.45, 3.631, 2.223], [10.606, 6.083, 10.6], [10.084, 2.574, 6.849], [1.534, 7.411, 7.187], [0.101, 0.457, 5.001], [4.488, 6.823, 0.729], [4.21, 1.159, 0.756], [8.653, 6.441, 4.371], [5.936, 0.519, 3.252], [1.962, 8.044, 1.476], [9.897, 8.798, 5.706], [7.359, 4.148, 5.935], [0.102, 6.205, 2.852], [6.371, 4.616, 10.685], [0.616, 10.175, 7.836], [8.694, 1.84, 4.414], [10.057, 3.579, 9.417], [0.168, 9.562, 10.219], [4.743, 2.48, 9.36], [3.294, 1.636, 2.981], [5.659, 5.698, 2.818], [10.09, 5.595, 7.084], [10.097, 10.692, 2.255], [7.145, 9.592, 5.976], [10.298, 1.049, 9.467], [4.911, 9.346, 10.211], [4.101, 9.403, 2.009], [8.563, 0.458, 7.851], [2.727, 0.869, 8.774], [3.226, 4.558, 3.865], [2.885, 7.647, 9.518], [7.779, 3.917, 3.26], [5.884, 6.764, 8.437], [4.468, 3.869, 1.536], [2.196, 5.389, 1.207], [6.65, 2.488, 1.29], [8.965, 9.096, 3.57], [3.373, 6.973, 3.521], [9.906, 4.26, 4.787], [4.011, 5.183, 9.342], [1.302, 8.539, 4.507], [7.576, 2.763, 8.912], [9.631, 7.891, 1.175], [1.262, 1.317, 0.622], [7.797, 7.017, 6.593], [9.6, 8.272, 8.404], [5.497, 2.992, 3.816], [3.437, 5.606, 6.681], [8.553, 5.97, 9.176]], "Pb": [[5.24, 6.539, 4.94], [9.747, 1.879, 1.074], [1.494, 6.005, 5.04], [3.13, 0.143, 6.573], [2.651, 3.615, 10.451], [4.992, 3.719, 7.284]], "Ti": [[2.806, 8.756, 3.43], [4.309, 0.397, 9.688], [1.168, 0.103, 9.713], [10.344, 2.286, 5.1], [5.565, 9.564, 3.163], [6.812, 0.01, 7.175], [7.121, 2.671, 4.804], [9.394, 10.034, 9.132], [6.594, 4.41, 1.961], [5.137, 1.893, 2.339], [8.137, 8.238, 5.013], [6.684, 9.62, 10.551], [3.787, 5.414, 2.264], [0.142, 8.586, 7.171], [6.345, 2.576, 10.194], [3.405, 8.348, 0.238], [10.788, 9.857, 3.991], [8.881, 9.45, 1.731], [2.695, 6.266, 8.184], [2.546, 0.47, 1.571], [9.273, 2.181, 8.391], [8.744, 5.382, 5.86], [9.516, 4.842, 3.027], [0.811, 6.633, 1.289], [3.026, 2.829, 4.395], [10.39, 5.213, 8.876], [5.418, 6.065, 10.102], [8.715, 6.583, 0.192], [7.571, 7.422, 8.388]]}}, "structure_relaxed_by_dft": {"cubic_cell_side_angstrom": 10.834, "positions_angstrom": {"O": [[8.305, 5.417, 1.472], [7.246, 7.624, 10.578], [6.573, 1.587, 6.217], [5.068, 10.821, 7.945], [6.356, 0.642, 10.211], [3.631, 2.33, 6.048], [1.716, 10.317, 2.855], [6.565, 8.221, 3.989], [1.458, 5.058, 8.755], [6.969, 9.5, 1.651], [2.683, 10.214, 10.789], [8.613, 10.251, 10.801], [1.269, 2.843, 4.656], [4.158, 9.426, 4.491], [7.347, 9.354, 8.749], [10.462, 3.566, 2.301], [10.64, 6.083, 10.645], [10.101, 2.553, 6.845], [1.467, 7.401, 7.254], [0.122, 0.486, 4.971], [4.485, 6.819, 0.723], [4.2, 1.169, 0.757], [8.686, 6.475, 4.397], [5.912, 0.516, 3.22], [1.977, 8.045, 1.446], [9.933, 8.857, 5.706], [7.332, 4.18, 5.933], [0.103, 6.181, 2.852], [6.368, 4.629, 10.703], [0.668, 10.236, 7.835], [8.701, 1.855, 4.405], [10.066, 3.587, 9.441], [0.185, 9.574, 10.202], [4.771, 2.468, 9.397], [3.262, 1.663, 2.974], [5.672, 5.703, 2.819], [10.073, 5.549, 7.118], [10.116, 10.732, 2.257], [7.2, 9.64, 6.017], [10.334, 1.046, 9.472], [4.936, 9.402, 10.278], [4.151, 9.339, 2.003], [8.584, 0.467, 7.887], [2.749, 0.867, 8.817], [3.233, 4.568, 3.882], [2.997, 7.673, 9.498], [7.78, 3.953, 3.282], [5.932, 6.77, 8.481], [4.454, 3.871, 1.558], [2.2, 5.387, 1.219], [6.645, 2.515, 1.31], [9.023, 9.094, 3.568], [3.376, 6.98, 3.543], [9.907, 4.284, 4.809], [4.007, 5.164, 9.339], [1.301, 8.554, 4.49], [7.59, 2.759, 8.924], [9.679, 7.915, 1.184], [1.244, 1.34, 0.602], [7.821, 7.054, 6.612], [9.617, 8.355, 8.379], [5.491, 2.969, 3.847], [3.451, 5.68, 6.69], [8.613, 6.05, 9.212]], "Pb": [[5.26, 6.522, 4.989], [9.737, 1.871, 1.068], [1.478, 5.999, 5.038], [3.136, 0.143, 6.604], [2.659, 3.607, 10.498], [5.045, 3.67, 7.298]], "Ti": [[2.823, 8.769, 3.416], [4.339, 0.408, 9.736], [1.178, 0.105, 9.72], [10.359, 2.307, 5.083], [5.579, 9.578, 3.17], [6.836, 0.02, 7.216], [7.125, 2.678, 4.811], [9.417, 10.081, 9.16], [6.624, 4.43, 1.954], [5.116, 1.909, 2.346], [8.178, 8.267, 5.033], [6.721, 9.641, 10.604], [3.798, 5.432, 2.279], [0.153, 8.653, 7.176], [6.375, 2.565, 10.229], [3.43, 8.371, 0.234], [10.826, 9.884, 3.99], [8.914, 9.467, 1.746], [2.693, 6.283, 8.197], [2.517, 0.491, 1.557], [9.304, 2.193, 8.402], [8.731, 5.401, 5.882], [9.537, 4.833, 3.04], [0.823, 6.632, 1.293], [3.016, 2.841, 4.406], [10.435, 5.221, 8.899], [5.385, 6.051, 10.105], [8.755, 6.614, 0.206], [7.604, 7.471, 8.424]]}}, "run_times": ["melt and quench on the learned potential PET-MAD-S 1.6 (with VASP's single points, to correct its pressure), 6 runs (99 atoms): 4,082 to 7,144 s each on 4 vCPUs (AMD EPYC, Intel Xeon).", "r²SCAN+rVV10 relaxation in VASP, 6 runs (99 atoms): 541 to 7,651 s each on 16 vCPUs (AMD EPYC).", "r²SCAN response to a field in VASP, 4 runs (99 atoms): 2,038 to 3,002 s each on 16 vCPUs (AMD EPYC).", "r²SCAN response to a field in VASP (again, by damped steps, as the Born charges had missed their sum rule), 4 runs (99 atoms): 1,767 to 4,210 s each on 16 vCPUs (AMD EPYC, Intel Xeon).", "r²SCAN+rVV10 force constants in VASP, 4 runs (99 atoms): 1,128 to 1,535 s each on 16 vCPUs (AMD EPYC, Intel Xeon).", "r²SCAN+rVV10 elastic constants in VASP, 6 runs (99 atoms): 1,515 to 3,275 s each on 16 vCPUs (AMD EPYC, Intel Xeon).", "HSE06 levels in VASP, 4 runs (99 atoms): 213 to 638 s each on 16 vCPUs (AMD EPYC, Intel Xeon).", "r²SCAN optical spectrum in VASP, 4 runs (99 atoms): 622 to 1,016 s each on 16 vCPUs (AMD EPYC, Intel Xeon)."]}